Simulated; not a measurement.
{"formula": "Sr2ZnRuO5", "space_group": "Cmc2_1", "property": "band gap", "method": {"name": "HSE06, without phonons or spin–orbit coupling", "program": "dft", "known_error": "In our one test on a magnet of a 4d or 5d metal HSE06's gap was about 2 eV wider than the measured one, and in 44 magnetic insulators of 3d metals it missed by 0.7 eV on average."}, "notes": ["Whether the gap is direct is judged in the zone of the magnetic cell, which is twice as large as the crystal's primitive cell and folds its bands.", "Excitations within a partly filled d shell can absorb light far below this gap.", "The remaining notes are on the crystal's structure and ground state.", "r²SCAN can choose the wrong magnetic order, or give one to a crystal that really has none."], "caution": "The crystal's structure or ground state is in some doubt; see the notes after the results.", "values": {"band_gap_eV": 2.52, "gap_type": "indirect, but nearly direct", "least_direct_gap_eV": 2.53}, "structure": {"cell": {"a": 3.313, "b": 14.078, "c": 10.117}, "sites": [["Sr", "4a", 0, 0.1112, 0], ["Sr", "4a", 0, 0.1312, 0.3967], ["Zn", "4a", 0, 0.4577, 0.2346], ["Ru", "4a", 0, 0.2152, 0.6797], ["O", "4a", 0, 0.071, 0.6488], ["O", "4a", 0, 0.2823, 0.0563], ["O", "4a", 0, 0.3016, 0.3046], ["O", "4a", 0, 0.3507, 0.6919], ["O", "4a", 0, 0.4991, 0.91]], "relaxed_in": "r²SCAN", "starting_structure": "a calculated one from the Alexandria database"}, "ground_state": {"method": "r²SCAN", "program": "dft", "energy_above_hull_meV_per_atom": 63, "band_gap_eV": 1.04, "magnetic_order": "antiferromagnetic"}, "notes_on_the_results": {"notes": ["The remaining notes are on the crystal's structure and ground state.", "The ground state leaves out spin–orbit coupling, which is strong on Ru, and can change or remove the moments, and with them the order and any gap."]}, "run_times": {"this_property": ["HSE06 single point with band energies (36 atoms, 20 k-points, bands at 8 k-points, spin-polarised): 2.0 min on 32 vCPUs (AMD EPYC)."]}}